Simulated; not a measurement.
{"material": "amorphous SiO₂/largely crystalline HfO₂ with an oxide layer of 75% Zr and 25% Dy", "family": "dipole layers between amorphous silica and largely crystalline hafnia", "design": {"dopant": "Dy", "codopant": "Zr", "share": 75}, "added_cations_1e14_per_cm2": {"Dy": 1.81, "Zr": 5.44}, "method": "Learned potentials made this structure. NEP89 quenched the two films, and PET-MAD relaxed them, and then, with every mass set to 25 u, melted the middle of the stack at 5000 K, held it at 3200 K for 4.5 ps, cooled it to 1400 K in 9 ps and then to 100 K, and relaxed it. r²SCAN in our DFT code at 500 eV (PAW, Γ point, dipole correction) then relaxed it for up to 12 steps, towards 0.12 eV/Å. Atoms tagged 0 stayed where the potentials put them, and those tagged 2 moved as one body. The undoped stacks' and crystalline oxides' values were calculated beforehand in our DFT code, with the same PAW files. A threshold shift is the vacuum step of a blank, which is the same stack with a layer of HfO₂, less this stack's. The learned potential is poor for open 4f shells, so it melted Y in place of Dy, and only the DFT relaxation tells the two apart. There Dy is trivalent, with its 4f electrons held in the core, so their levels are left out of the gap.", "check_against_measurements": "This method missed its check: for six elements, differences between mean shifts were 0.32 V off, where 0.25 was allowed and predicting no change gives 0.44. That supports a large change's direction, and not its size. The other quantities are unchecked. Measured with Dy alone, in other stacks: about −0.25 V from a 1 nm cap, of which an unknown share reached the interface (Van Elshocht et al., Journal of Vacuum Science and Technology B 27, 209, 2009). No measured shift was compared for Zr.", "limits": "There is no silicon channel, gate metal or fixed charge, and the layer was put at the interface by hand. The potentials have no explicit long-range electrostatics. PET-MAD's energies favour large dipoles more than r²SCAN's do, so it probably exaggerates differences between layers. The slab's free faces can set its gap. The melt's height is fixed by an assumed volume for each oxide, which the added thickness mostly repeats.", "note": "This is one small glass. Its step scatters from glass to glass by 0.6 to 1.2 V, depending on the layer, so only the mean of many is a prediction. A state's shares are as our DFT code divides it among the atoms, and another division would give other shares.", "caution": "Some of these results are doubtful; see the notes after them.", "zero_of_the_shifts": "The blank only adds HfO₂ to HfO₂, which should shift nothing, yet its vacuum step lies 0.26 ± 0.05 V from that of the stack with no layer, for an unknown cause. So the zero of these shifts is unsure by about that much, and those from the blank were mostly more negative than the measured ones. This layer's mean shift is negative from the blank and positive from the stack with no layer, so the calculation doesn't show which way it moves a threshold.", "threshold_shift_of_all_cells_V": {"mean": -0.199, "standard_error": 0.063, "cells": 128, "mean_from_the_stack_with_no_layer": 0.065}, "r2SCAN": {"vacuum_step_hafnia_less_silica_eV": -1.534, "slab_gap_eV": 3.976, "highest_filled_state_shares": {"O": 0.94, "Si": 0.05, "Hf": 0.0, "Zr": 0.0, "Dy": 0.01}, "lowest_empty_state_shares": {"O": 0.38, "Si": 0.0, "Hf": 0.26, "Zr": 0.34, "Dy": 0.02}, "threshold_shift_V": 0.014, "largest_force_left_eV_per_angstrom": 1.108, "dopants": {"Dy": {"effective_coordination_number": 5.17, "oxygen_bond_angstrom": 2.284, "share_of_its_oxygens_on_Si": 0.58, "share_of_its_oxygens_on_Hf": 0.25}, "Zr": {"effective_coordination_number": 5.65, "oxygen_bond_angstrom": 2.103, "share_of_its_oxygens_on_Si": 0.25, "share_of_its_oxygens_on_Hf": 0.68}}, "Si_O_Si_bridges": 43, "oxygens_on_one_Si": 10, "O_O_bonds": 0}, "structure_from_the_learned_potentials": {"cell_angstrom": [10.5, 10.5, 29.0], "elements": "O Si O Si O O O Si O O Si Si O O Si Si O Si O Si O O O O O O Si O O Si Si O Si O O O O O O O O O Si O Si Si Si Si O O O O O O O O Si Si O O O O Si Si O O Si O O O O Si O O Hf O Hf O O O O O O O Hf Hf O Hf O O O O O O O O O O O Hf O Hf O O O Hf Hf O Hf O Hf O O O O Hf O O O O O Hf Hf Hf O Hf O Hf O O O O O Hf Hf O Hf Hf Hf O Hf O Hf O O Zr O Dy O O O O O O O O Zr O Zr Zr Zr O O Zr O O Dy", "tags": "10011010111001110001011000111001110010000001100101111000100010110011111012112111111111122212211122222221211122212221212122211111222121122221112211111111111111111111111", "positions_angstrom": [[6.19, 1.538, 12.266], [8.084, 5.656, 6.471], [2.458, 1.23, 7.667], [9.637, 0.865, 14.527], [4.129, 6.02, 9.751], [4.621, 7.228, 5.376], [2.417, 3.009, 9.737], [8.967, 0.831, 7.055], [4.306, 6.974, 12.069], [6.056, 8.332, 10.449], [2.849, 3.327, 11.25], [7.81, 8.662, 6.672], [7.625, 8.585, 8.305], [8.387, 6.496, 10.71], [3.255, 6.238, 11.074], [6.811, 9.342, 9.445], [8.011, 5.58, 8.099], [2.859, 3.557, 5.638], [8.404, 7.239, 6.144], [8.415, 6.813, 12.321], [5.014, 1.647, 7.114], [9.628, 7.82, 12.584], [8.961, 1.935, 10.409], [6.356, 9.006, 6.04], [0.539, 3.223, 7.835], [4.599, 8.04, 7.839], [5.957, 2.656, 11.123], [9.442, 4.352, 9.921], [6.874, 7.309, 12.761], [5.016, 5.669, 5.79], [3.93, 6.607, 8.266], [8.066, 10.106, 10.213], [1.212, 7.472, 9.006], [2.606, 4.88, 11.678], [9.648, 1.973, 6.106], [4.716, 5.544, 7.368], [1.83, 2.39, 12.127], [10.43, 6.488, 8.823], [6.643, 5.344, 5.706], [5.637, 10.237, 8.629], [2.336, 6.854, 8.023], [2.965, 3.714, 7.249], [6.07, 1.26, 8.261], [7.209, 3.692, 11.284], [5.603, 7.996, 11.959], [10.417, 3.417, 6.317], [4.815, 8.59, 6.31], [1.239, 0.886, 12.201], [9.85, 0.458, 8.35], [0.234, 0.24, 11.013], [9.332, 10.326, 15.732], [0.398, 0.43, 13.546], [1.928, 7.154, 10.685], [3.967, 4.629, 5.043], [7.546, 1.38, 7.613], [0.984, 8.976, 8.915], [6.842, 1.42, 13.737], [3.644, 0.997, 6.525], [3.87, 9.921, 6.095], [9.304, 4.615, 6.086], [4.447, 3.17, 11.442], [1.226, 3.705, 5.334], [9.049, 5.804, 9.356], [8.825, 3.391, 11.046], [8.76, 9.914, 6.267], [3.258, 1.998, 5.278], [9.45, 0.48, 9.941], [5.194, 9.333, 12.696], [5.95, 2.148, 9.598], [9.68, 3.54, 12.408], [9.974, 2.375, 15.003], [2.073, 2.758, 8.202], [2.804, 5.254, 18.683], [3.185, 9.192, 22.135], [8.469, 4.136, 17.976], [8.968, 4.861, 16.085], [1.433, 8.078, 22.421], [1.392, 7.601, 20.087], [9.631, 10.42, 18.608], [3.191, 1.277, 14.603], [10.029, 2.845, 18.288], [8.45, 7.883, 20.359], [4.898, 2.494, 20.308], [0.67, 5.734, 14.846], [3.369, 0.84, 19.874], [3.378, 6.998, 19.619], [3.206, 9.304, 18.895], [10.183, 0.165, 23.524], [8.432, 4.262, 23.95], [4.931, 4.262, 23.957], [6.813, 8.142, 18.16], [8.435, 1.456, 23.899], [1.435, 9.516, 23.947], [5.318, 0.03, 19.603], [6.737, 5.223, 17.245], [2.792, 2.172, 18.56], [10.182, 9.192, 22.134], [8.432, 9.514, 23.949], [4.932, 6.705, 23.9], [3.184, 5.412, 23.526], [10.18, 1.415, 21.939], [3.185, 0.161, 23.526], [1.43, 6.706, 23.892], [8.399, 2.312, 20.336], [1.429, 1.458, 23.896], [10.215, 1.48, 19.809], [9.983, 6.747, 19.797], [0.003, 5.432, 18.212], [6.683, 0.163, 23.526], [3.185, 3.942, 22.135], [8.431, 2.826, 22.424], [4.426, 0.668, 17.156], [6.679, 3.943, 22.136], [3.185, 1.415, 21.944], [4.933, 9.513, 23.953], [1.453, 3.784, 18.466], [6.678, 6.666, 21.944], [9.95, 7.987, 18.145], [6.68, 9.194, 22.134], [1.166, 2.884, 20.336], [10.182, 6.664, 21.939], [8.432, 8.078, 22.423], [6.681, 5.411, 23.528], [10.334, 6.581, 16.463], [5.028, 7.942, 20.333], [8.479, 9.34, 17.25], [8.476, 5.626, 13.498], [5.073, 9.305, 17.854], [1.436, 4.264, 23.949], [3.184, 6.665, 21.942], [4.936, 1.456, 23.902], [7.043, 2.641, 18.055], [8.434, 6.703, 23.893], [2.751, 1.752, 16.465], [6.694, 6.836, 19.743], [10.184, 3.94, 22.134], [4.933, 8.075, 22.425], [1.434, 2.826, 22.422], [10.184, 5.412, 23.523], [5.19, 5.546, 19.446], [6.534, 1.602, 19.802], [6.863, 0.045, 17.348], [4.932, 2.825, 22.426], [6.681, 1.417, 21.942], [8.337, 0.839, 13.538], [1.148, 9.395, 18.311], [5.859, 0.498, 14.666], [7.104, 6.119, 15.25], [2.558, 8.342, 14.015], [1.57, 7.665, 16.814], [6.915, 2.72, 14.75], [8.602, 7.578, 15.991], [1.383, 0.194, 19.944], [4.704, 5.956, 15.557], [1.721, 3.461, 16.558], [2.469, 10.334, 12.247], [3.882, 10.051, 13.985], [4.561, 3.198, 16.675], [5.998, 1.768, 16.4], [3.237, 7.389, 15.67], [4.743, 5.05, 17.477], [4.164, 7.27, 17.726], [4.425, 8.962, 15.787], [9.924, 4.235, 14.268], [1.579, 0.182, 16.948], [8.301, 5.428, 19.527], [1.081, 8.547, 12.26]]}, "structure_after_r2SCAN": {"cell_angstrom": [10.5, 10.5, 29.0], "elements": "O Si O Si O O O Si O O Si Si O O Si Si O Si O Si O O O O O O Si O O Si Si O Si O O O O O O O O O Si O Si Si Si Si O O O O O O O O Si Si O O O O Si Si O O Si O O O O Si O O Hf O Hf O O O O O O O Hf Hf O Hf O O O O O O O O O O O Hf O Hf O O O Hf Hf O Hf O Hf O O O O Hf O O O O O Hf Hf Hf O Hf O Hf O O O O O Hf Hf O Hf Hf Hf O Hf O Hf O O Zr O Dy O O O O O O O O Zr O Zr Zr Zr O O Zr O O Dy", "tags": "10011010111001110001011000111001110010000001100101111000100010110011111012112111111111122212211122222221211122212221212122211111222121122221112211111111111111111111111", "positions_angstrom": [[5.889, 1.345, 11.98], [8.084, 5.656, 6.471], [2.458, 1.23, 7.667], [9.208, 1.022, 14.389], [4.109, 5.983, 9.732], [4.621, 7.228, 5.376], [2.356, 2.989, 9.746], [8.967, 0.831, 7.055], [4.336, 6.897, 12.028], [5.984, 8.272, 10.306], [2.745, 3.405, 11.245], [7.81, 8.662, 6.672], [7.625, 8.585, 8.305], [8.338, 6.763, 10.571], [3.228, 6.252, 11.046], [6.78, 9.339, 9.414], [8.011, 5.58, 8.099], [2.859, 3.557, 5.638], [8.404, 7.239, 6.144], [8.394, 7.013, 12.196], [5.014, 1.647, 7.114], [9.585, 8.044, 12.455], [8.778, 2.1, 10.228], [6.356, 9.006, 6.04], [0.539, 3.223, 7.835], [4.599, 8.04, 7.839], [5.798, 2.66, 11.045], [9.328, 4.516, 10.107], [6.829, 7.517, 12.628], [5.016, 5.669, 5.79], [3.93, 6.607, 8.266], [7.967, 10.188, 10.182], [1.212, 7.453, 8.963], [2.496, 4.955, 11.64], [9.648, 1.973, 6.106], [4.716, 5.544, 7.368], [1.654, 2.606, 12.148], [10.43, 6.488, 8.823], [6.643, 5.344, 5.706], [5.637, 10.237, 8.629], [2.336, 6.854, 8.023], [2.965, 3.714, 7.249], [6.07, 1.26, 8.261], [7.049, 3.665, 11.359], [5.505, 8.029, 11.81], [10.417, 3.417, 6.317], [4.815, 8.59, 6.31], [0.943, 1.156, 12.212], [9.85, 0.458, 8.35], [0.001, 0.445, 11.009], [8.877, 10.34, 15.435], [0.152, 0.868, 13.604], [1.954, 7.184, 10.569], [3.967, 4.629, 5.043], [7.546, 1.38, 7.613], [0.984, 8.976, 8.915], [6.506, 1.304, 13.479], [3.644, 0.997, 6.525], [3.87, 9.921, 6.095], [9.304, 4.615, 6.086], [4.337, 3.253, 11.427], [1.226, 3.705, 5.334], [9.007, 5.892, 9.359], [8.669, 3.446, 11.097], [8.76, 9.914, 6.267], [3.258, 1.998, 5.278], [9.279, 0.63, 9.878], [4.912, 9.37, 12.371], [5.859, 2.276, 9.484], [9.543, 3.435, 12.443], [9.185, 2.473, 14.97], [2.073, 2.758, 8.202], [2.012, 5.553, 17.839], [2.386, 9.532, 21.401], [7.611, 4.323, 17.552], [8.29, 5.063, 15.674], [0.633, 8.418, 21.687], [0.579, 7.894, 19.452], [8.801, 10.72, 18.126], [3.348, 1.427, 14.436], [9.269, 3.153, 17.604], [7.594, 8.175, 19.63], [4.12, 2.75, 19.521], [0.37, 6.034, 14.715], [2.648, 1.191, 19.094], [2.549, 7.212, 18.993], [2.336, 9.492, 18.34], [9.384, 0.504, 22.789], [7.632, 4.602, 23.216], [4.131, 4.602, 23.223], [6.028, 8.39, 17.513], [7.635, 1.796, 23.164], [0.636, 9.856, 23.213], [4.479, 0.191, 19.313], [6.042, 5.711, 16.973], [1.935, 2.628, 17.827], [9.383, 9.532, 21.4], [7.632, 9.854, 23.215], [4.133, 7.045, 23.166], [2.385, 5.752, 22.792], [9.38, 1.755, 21.205], [2.386, 0.501, 22.792], [0.63, 7.046, 23.158], [7.571, 2.711, 19.53], [0.629, 1.798, 23.162], [9.46, 1.824, 19.132], [9.18, 7.054, 19.165], [-0.713, 5.814, 17.629], [5.884, 0.502, 22.792], [2.386, 4.282, 21.401], [7.632, 3.166, 21.69], [3.579, 0.986, 17.08], [5.88, 4.283, 21.402], [2.385, 1.755, 21.21], [4.134, 9.853, 23.219], [0.614, 4.132, 17.726], [5.878, 7.006, 21.21], [9.16, 8.338, 17.556], [5.881, 9.534, 21.4], [0.364, 3.341, 19.607], [9.383, 7.004, 21.205], [7.632, 8.417, 21.689], [5.882, 5.751, 22.794], [9.622, 7.007, 15.936], [4.267, 8.202, 19.549], [7.636, 9.605, 16.812], [8.401, 5.751, 13.237], [4.259, 9.487, 17.547], [0.636, 4.604, 23.215], [2.385, 7.005, 21.208], [4.137, 1.796, 23.168], [6.062, 3.063, 17.386], [7.635, 7.043, 23.159], [2.032, 2.043, 15.877], [5.913, 6.944, 18.993], [9.384, 4.28, 21.4], [4.133, 8.415, 21.69], [0.635, 3.166, 21.688], [9.384, 5.752, 22.788], [4.282, 5.735, 18.989], [5.747, 1.754, 19.039], [6.113, 0.496, 17.228], [4.132, 3.165, 21.692], [5.882, 1.757, 21.208], [8.051, 0.894, 13.252], [0.354, 9.73, 17.688], [5.678, 0.275, 14.463], [6.568, 6.19, 14.762], [2.255, 8.375, 13.413], [0.824, 8.119, 16.275], [6.261, 2.69, 14.316], [7.785, 7.81, 15.474], [0.642, 0.636, 19.23], [4.036, 6.142, 15.088], [0.784, 3.645, 15.692], [2.171, 10.611, 12.148], [3.619, 10.087, 13.656], [3.753, 3.462, 16.067], [5.102, 1.905, 15.825], [2.474, 7.488, 15.193], [4.021, 5.236, 16.966], [3.451, 7.463, 17.18], [3.618, 9.216, 15.472], [9.715, 4.257, 14.288], [0.864, 0.518, 16.332], [7.601, 5.622, 19.11], [0.894, 8.821, 11.6]]}, "notes_on_the_results": {"known_limit": "Where our DFT code holds a lanthanide's 4f shell in the core, it uses pslibrary's PAW files with an added f projector. That projector was set by agreement with VASP, so a repeat in VASP isn't wholly independent. "}, "run_times": ["melt and quench of 2 cells with the learned potential PET-MAD, 64 runs (167 atoms): 2,020 to 5,222 s each on 4 vCPUs (AMD EPYC, Intel Xeon).", "r²SCAN relaxation in our DFT code, 128 runs (167 atoms): 122 to 805 s each on 16 vCPUs (AMD EPYC, Intel Xeon).", "HSE06 single point in our DFT code, 4 runs (167 atoms): 458 to 646 s each on 16 vCPUs (AMD EPYC)."]}